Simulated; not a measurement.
{"formula": "NdOs4P12", "space_group": "Im-3", "property": "optical response and colour of a metal", "method": {"name": "r²SCAN", "program": "our DFT code", "known_error": "In our tests on 21 metals, its reflectance near 633 nm missed the measured one by 4 percentage points in the median, but by 19 to 28 in copper, TiN and AuAl₂, and in an earlier test by 38 in VN."}, "notes": ["The spectrum is that of independent particles, without local fields or spin–orbit coupling. The free electrons' damping isn't calculated, but taken as 0.1 eV. The transitions between bands are smeared by 0.1 eV, and their lifetimes, which would smooth peaks and dips, are left out.", "A reflectance is a flat surface's at normal incidence, and the colour is that of its mirror reflection in daylight. They and ε are means over polarisations. The film is free-standing and has that mean ε, and the sunlight is AM1.5G. The sphere is far smaller than the wavelength, and a value for a range is a mean over photon energy. The dip is the lowest clear local minimum from 390 to 750 nm, and its place is only rough.", "The 4f electrons of Nd are held in the core, so every transition from or to them is missing.", "The lowest plasmon is taken as the first energy at which ε₁ rises through zero with an ε₂ under 2, or under 5 if that zero is sharp. The strongest peak of energy loss can lie far higher. Over 8 eV ε₁ often grazes zero, so the plasmon can be many eV wide, and another zero could have counted. Its energy hasn't been tested against measurement.", "The remaining notes are on the crystal's structure and ground state.", "Nd is calculated as trivalent, with its 4f electrons held in the core, so their moment and levels are left out. Its PAW file is pslibrary's, regenerated with an added f projector that was set by agreement with VASP.", "The ground state's values with spin–orbit coupling are our DFT code's without it, plus the changes that VASP finds in r²SCAN, since our DFT code can't add it with our PAW files that hold 4f electrons in the core."], "values": {"unscreened_plasma_energy_of_free_electrons_eV": 1.68, "lowest_plasmon_eV": 20.86, "interband_onset_eV": null, "reflectance_percent": {"450 nm": 42, "550 nm": 41, "633 nm": 45, "650 nm": 46}, "permittivity_at_633_nm": {"ε1": 19, "ε2": 14}, "dip_in_reflectance": {"wavelength_nm": 520, "reflectance_percent": 40}, "interband_ε2": {"0.5 eV": 21, "0.75 eV": 9.6, "1 eV": 4.7, "1.25 eV": 4.3, "1.5 eV": 4.1, "2 eV": 13, "3 eV": 11, "5 eV": 20}, "colour_CIELAB": {"L*": 71, "a*": 3, "b*": 0, "C*": 3}, "sunlight_absorbed_by_an_opaque_piece_percent": 60, "daylight_through_a_10_nm_film_percent": 31, "absorption_of_a_small_sphere_in_water_um2_per_um3": {"400 to 700 nm": 6.1, "700 to 1350 nm": 1.7}, "mean_interband_ε2_from_800_to_2500_nm": 7.4}, "structure": {"cell": {"a": 8.099}, "sites": [["Nd", "2a", 0, 0, 0], ["Os", "8c", 0.25, 0.25, 0.25], ["P", "24g", 0, 0.1431, 0.357]], "relaxed_in": "r²SCAN", "starting_structure": "a calculated one from the Materials Project"}, "ground_state": {"method": "r²SCAN", "program": "our DFT code", "energy_above_hull_meV_per_atom": 15, "magnetic_order_without_4f_moments": "none"}, "notes_on_the_results": {"notes": ["The mean ε₁ first rises through zero at 0.26 eV, but with an ε₂ of 27 that is too damped to count as a plasmon. The lowest zero that is sharp, or has little loss, is the plasmon at 20.86 eV.", "Up to 8 eV, the mean ε₂ of the transitions between bands has local peaks of 22 at 0.4 eV, 13 at 2.0 eV and 23 at 4.6 eV. It is already over 1 at 0.3 eV, the lowest energy that is looked at, so no onset is given. A clear window, in which it stays under 1 just above the plasmon, is looked for only where the plasmon lies under 5 eV.", "Between 0.5 and 5 eV, a small sphere of it in water absorbs with its most prominent peak at 0.76 eV, where its cross-section for each volume is 3.7 μm² per μm³ and ε is 7.5 + 10i. By 5 eV that cross-section has risen further, to 25. The sphere's plasmon needs ε₁ near −3.5 and a small ε₂."]}, "run_times": {"this_property": ["Our DFT code, r²SCAN single point with independent-particle optics (17 atoms, 6×6×6 k-mesh, 105 empty bands): 12 min on 4 vCPUs (AMD EPYC)."]}}